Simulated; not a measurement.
{"formula": "Pb3SbBr3", "space_group": "P2_1/m", "property": "lattice thermal conductivity", "of": {"temperature_K": 300}, "method": {"name": "the phonons' Boltzmann equation with three-phonon, four-phonon and isotope scattering, and wave-like tunnelling between branches, on forces from r²SCAN+rVV10", "program": "The DFT code, phono3py 4.13 and FourPhonon 1.3, with our own scripts for the force constants", "known_error": "Our test against measurement left out runs that failed such a check."}, "notes": ["The crystal is taken as perfectly ordered, and any mixing of its elements on one kind of site, as in a solid solution, would usually lower the conductivity, and greatly if their masses differ widely.", "An element's sites are numbered in the order in which the structure lists them.", "Wavevectors q are in the reciprocal axes of the conventional cell.", "The vibrations are calculated without spin–orbit coupling, which can shift them with such heavy atoms.", "The remaining notes are on the crystal's structure and ground state.", "The ground state's two gaps alone don't show whether spin–orbit coupling has inverted the bands.", "Without spin–orbit coupling, the gap in r²SCAN+rVV10 of a compound of Pb, Bi or Po can be far wider than the real one, as it is in PbTe and Bi₂Te₃.", "With spin–orbit coupling a gap in r²SCAN+rVV10 is usually too narrow, unless the bands are inverted, so it needn't be nearer the real one than the gap without."], "caution": "Some of these results are doubtful; see the notes after them.", "values": {"conductivity_W_per_m_K": null}, "structure": {"cell": {"a": 8.814, "b": 4.565, "c": 12.359, "beta": 100.67}, "sites": [["Pb", "2e", 0.0798, 0.25, 0.381], ["Pb", "2e", 0.217, 0.25, 0.8963], ["Pb", "2e", 0.6013, 0.25, 0.3692], ["Sb", "2e", 0.1627, 0.25, 0.6409], ["Br", "2e", 0.0174, 0.25, 0.1217], ["Br", "2e", 0.5454, 0.25, 0.1225], ["Br", "2e", 0.6613, 0.25, 0.6269]], "relaxed_in": "r²SCAN+rVV10", "starting_structure": "a calculated one from the Alexandria database"}, "ground_state": {"method": "r²SCAN+rVV10", "program": "dft", "energy_above_hull_meV_per_atom": 29, "magnetic_order": "none"}, "notes_on_the_results": {"notes": ["The conductivity isn't settled, since much of the heat would pass by tunnelling between modes, which this method overestimates in a crystal of weakly bound layers, chains or molecules.", "The solution itself came to 0.39 W/(m K), as a mean over directions. That and the figures below may be far off, and count as no values. The force constants were fitted to the forces in 100 randomly displaced supercells, with Born charges found by perturbation theory with r²SCAN.", "By direction, the solution came to 0.28 W/(m K) along a, 0.61 along b and 0.27 along c, and its principal values are 0.26, 0.29 and 0.61. The lowest lies 28° from c. The lowest isn't settled, since much of it is tunnelling between modes, which this method overestimates across weakly bound layers or chains.", "The heat capacity is 1.17 MJ/(m³ K). In displacements as large as classical thermal motion's, the cubic forces are 27% of the harmonic ones. The strongest bonds set that figure, which says little of a loosely held atom. Over all the modes, most of which carry little heat, the phonons' widths are on average 7.2% of their frequencies. Four-phonon collisions make 17% of the scattering of those that carry the heat.", "Half of the heat is carried by phonons below 23 cm⁻¹, and nine tenths below 80, in a spectrum that reaches 142. Half is carried by free paths of over 4.1 nm, in modes that hold 2.2% of the heat capacity. Half is carried by phonons that are faster than 0.89 km/s, and half by those that live longer than 4.7 ps. These medians follow whichever modes still carry the heat, so more scattering can raise them.", "By frequency, in steps of 10 cm⁻¹ from zero, the shares of the heat are 19, 27, 20, 12, 6, 1, 2, 4, 4 and 1%, with 5% above 100. By branch, counted from the lowest at each wavevector, the first 6 carry 18, 22, 13, 6, 7 and 3%, and the other 36 together 31%.", "These are the 8 modes with the largest shares of the heat on this mesh of 525 wavevectors, each with its number of equivalent wavevectors, its frequency, speed and lifetime, and their joint share: branch 2 at q = (0, 0, 1/5), ×2, 7 cm⁻¹, 1.2 km/s, 130 ps, 5.2%; branch 1 at q = (0, 1/15, 0), ×2, 6 cm⁻¹, 1.3 km/s, 140 ps, 5.2%; branch 3 at q = (0, 1/15, 0), ×2, 12 cm⁻¹, 2.4 km/s, 28 ps, 3.7%; branch 2 at q = (1/7, 1/15, 0), ×4, 8 cm⁻¹, 1.2 km/s, 30 ps, 1.7%; branch 2 at q = (0, 1/15, 1/5), ×4, 10 cm⁻¹, 1.5 km/s, 12 ps, 1.1%; branch 1 at q = (1/7, 0, 0), ×2, 5 cm⁻¹, 1.2 km/s, 29 ps, 1.1%; branch 3 at q = (0, 1/15, 1/5), ×4, 15 cm⁻¹, 1.8 km/s, 7.8 ps, 1.0%; branch 1 at q = (0, 2/15, 0), ×2, 12 cm⁻¹, 1.2 km/s, 38 ps, 1.0%. The modes nearest Γ also stand for the longer waves that the mesh misses, so their shares, and those of the lowest frequencies, depend on the mesh. The four-phonon rates are sampled at random, so the lifetime and share of a mode that is scattered mostly that way can be far off.", "It would be 14% higher without four-phonon scattering, the same with one isotope of each element, and 2% lower by relaxation times, which treat every collision as resisting the flow. Tunnelling between modes gives 37% of it, or 0.14 W/(m K), which is left out of the shares of the heat above. Our own correction for the longest sound waves, which phono3py's mesh samples poorly, gives 7% of the conductivity. In grains of 100 nm, whose walls scatter every phonon, it is 0.35 W/(m K), or 90% as much. That includes 0.14 W/(m K) of tunnelling, which was calculated again with the walls' scattering added to the modes' widths. Of the heat in those grains, tunnelling aside, half is carried below 26 cm⁻¹ and nine tenths below 82, and the lowest three branches carry 46%. Tunnelling isn't calculated again for the mean values without four-phonon scattering and with one isotope of each element, but is held at 0.14 W/(m K).", "By the fitted force constants, the lowest optical mode at Γ is 16 cm⁻¹, with 61% of its kinetic energy on Pb (31% on Pb2 and 18% on Pb3) and 33% on Br (12% on Br1 and 12% on Br2); and the lowest mode of the waves that double the cell, at q = (0, 0, 1/2), is 6 cm⁻¹, with 59% of its kinetic energy on Pb (41% on Pb2 and 15% on Pb3) and 39% on Br (18% on Br2 and 13% on Br1). Under 40 cm⁻¹ the fit can be off by tens of cm⁻¹, and can hide a weak instability. A mode can be low because its atoms are heavy, so these shares needn't show which atom is held most loosely.", "At 300 K its phonons are strongly damped. Heat then also shifts their frequencies, which is left out, and can change the value by a third or more.", "In its harmonic spectrum, by frozen waves, a mode at Γ or on the zone's boundary is too soft, beside the calculation's noise, to be sure of its frequency or that it's real.", "The remaining notes are on the crystal's structure and ground state.", "The crystal's relaxation moved far from the starting structure."]}, "run_times": {"this_property": ["Drawing of randomly displaced supercells: 2 s on 4 vCPUs (AMD EPYC).", "r²SCAN+rVV10 single point, 104 runs: from 7 s (56 atoms, 4 k-points) to 63 s (70 atoms, 4 k-points) on 16 vCPUs, summing to 31 min.", "r²SCAN DFPT permittivity and Born charges with their ground state (14 atoms, 48 k-points, further k-points of its own for the field's response): 2.1 min on 16 vCPUs (Intel Xeon).", "phono3py and FourPhonon, phonon Boltzmann transport with three-phonon scattering and randomly sampled four-phonon processes, after a fit of force constants to given forces (14 atoms, 525 three-phonon q-points): 4.9 min on 16 vCPUs (AMD EPYC).", "Together these used 10 vCPU-hours."]}}